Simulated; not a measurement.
{"material": "amorphous SiO₂/largely crystalline HfO₂ with an oxide layer of 75% Sm and 25% Rb", "family": "dipole layers between amorphous silica and largely crystalline hafnia", "design": {"dopant": "Rb", "codopant": "Sm", "share": 75}, "added_cations_1e14_per_cm2": {"Rb": 1.81, "Sm": 5.44}, "method": "Learned potentials made this structure. NEP89 quenched the two films, and PET-MAD relaxed them, and then, with every mass set to 25 u, melted the middle of the stack at 5000 K, held it at 3200 K for 4.5 ps, cooled it to 1400 K in 9 ps and then to 100 K, and relaxed it. r²SCAN in our DFT code at 500 eV (PAW, Γ point, dipole correction) then relaxed it for up to 12 steps, towards 0.12 eV/Å. Atoms tagged 0 stayed where the potentials put them, and those tagged 2 moved as one body. The undoped stacks' and crystalline oxides' values were calculated beforehand in our DFT code, with the same PAW files. A threshold shift is the vacuum step of a blank, which is the same stack with a layer of HfO₂, less this stack's. The learned potential is poor for open 4f shells, so it melted Y in place of Sm, and only the DFT relaxation tells the two apart. There Sm is trivalent, with its 4f electrons held in the core, so their levels are left out of the gap.", "check_against_measurements": "This method missed its check: for six elements, differences between mean shifts were 0.32 V off, where 0.25 was allowed and predicting no change gives 0.44. That supports a large change's direction, and not its size. The other quantities are unchecked. No measured shift was compared for Rb. No measured shift was compared for Sm.", "limits": "There is no silicon channel, gate metal or fixed charge, and the layer was put at the interface by hand. The potentials have no explicit long-range electrostatics. PET-MAD's energies favour large dipoles more than r²SCAN's do, so it probably exaggerates differences between layers. The slab's free faces can set its gap. The melt's height is fixed by an assumed volume for each oxide, which the added thickness mostly repeats.", "note": "This is one small glass. Its step scatters from glass to glass by 0.6 to 1.2 V, depending on the layer, so only the mean of many is a prediction. A state's shares are as our DFT code divides it among the atoms, and another division would give other shares.", "caution": "Some of these results are doubtful; see the notes after them.", "zero_of_the_shifts": "The blank only adds HfO₂ to HfO₂, which should shift nothing, yet its vacuum step lies 0.26 ± 0.05 V from that of the stack with no layer, for an unknown cause. So the zero of these shifts is unsure by about that much, and those from the blank were mostly more negative than the measured ones.", "threshold_shift_of_all_cells_V": {"mean": -0.799, "standard_error": 0.088, "cells": 126, "mean_from_the_stack_with_no_layer": -0.53}, "r2SCAN": {"vacuum_step_hafnia_less_silica_eV": 1.266, "slab_gap_eV": 2.667, "highest_filled_state_shares": {"Si": 0.0, "O": 0.95, "Hf": 0.05, "Sm": 0.0, "Rb": 0.0}, "lowest_empty_state_shares": {"Si": 0.24, "O": 0.69, "Hf": 0.01, "Sm": 0.05, "Rb": 0.03}, "threshold_shift_V": -3.118, "largest_force_left_eV_per_angstrom": 0.502, "dopants": {"Rb": {"effective_coordination_number": 5.12, "oxygen_bond_angstrom": 2.882, "share_of_its_oxygens_on_Si": 0.33, "share_of_its_oxygens_on_Hf": 0.67}, "Sm": {"effective_coordination_number": 5.29, "oxygen_bond_angstrom": 2.301, "share_of_its_oxygens_on_Si": 0.17, "share_of_its_oxygens_on_Hf": 0.83}}, "Si_O_Si_bridges": 46, "oxygens_on_one_Si": 4, "O_O_bonds": 0}, "structure_from_the_learned_potentials": {"cell_angstrom": [10.5, 10.5, 29.0], "elements": "Si Si Si O O O O O Si O O O O O O O O O Si O Si O O O Si O O O O O Si O Si O O Si Si O Si Si Si O O O Si O O O Si O O Si O Si Si O O O O O O O O Si O O O Si Si O Si Si Hf O O Hf Hf O Hf O O O O O O Hf O Hf O Hf Hf O O Hf Hf O O O O Hf O O Hf O O O O Hf Hf Hf O Hf O O O O O Hf O O O O O Hf O Hf Hf O Hf O O O Hf O Hf O O O O O Hf O O O O Sm Sm Rb O O O O O Sm Sm O O Rb O Sm O Sm", "tags": "101000110010010110110100101010110101100011110110011011010001100101011000122122212221121222221212122211121121112211112121112121221111222221211121111111111111111111", "positions_angstrom": [[5.055, 8.29, 12.869], [5.356, 6.507, 5.668], [5.482, 1.68, 9.023], [4.18, 5.397, 5.506], [1.628, 4.806, 5.435], [1.114, 8.47, 7.602], [4.604, 2.496, 10.14], [7.061, 5.623, 10.756], [8.049, 5.33, 5.879], [6.78, 2.412, 8.332], [10.42, 1.796, 12.196], [6.089, 2.103, 5.815], [2.906, 4.525, 7.731], [2.81, 1.938, 12.246], [0.042, 10.028, 5.803], [8.341, 3.34, 11.387], [5.323, 6.845, 12.144], [6.75, 5.894, 5.074], [3.068, 5.555, 8.987], [6.084, 9.294, 12.047], [1.043, 8.726, 6.009], [5.548, 7.668, 9.626], [2.514, 9.02, 5.45], [9.442, 9.755, 8.136], [0.379, 0.987, 9.319], [4.476, 9.098, 7.354], [3.427, 8.473, 12.712], [7.927, 3.803, 6.388], [1.188, 8.02, 14.205], [8.487, 1.21, 6.584], [8.481, 4.835, 10.757], [1.427, 1.97, 10.077], [0.017, 8.71, 8.759], [9.816, 5.546, 11.455], [3.513, 2.834, 5.794], [1.366, 2.383, 11.645], [8.985, 1.85, 11.359], [0.571, 7.324, 5.349], [4.574, 1.642, 6.167], [4.758, 7.742, 8.188], [4.362, 2.418, 11.76], [9.397, 1.411, 9.866], [6.09, 0.431, 9.912], [5.324, 1.227, 12.331], [0.358, 5.767, 5.788], [1.358, 3.984, 12.022], [0.674, 9.875, 9.782], [5.62, 6.753, 7.25], [9.351, 6.058, 8.314], [1.666, 5.428, 9.844], [8.955, 4.791, 9.22], [4.083, 9.208, 5.773], [4.378, 5.382, 10.003], [0.961, 5.416, 11.308], [9.804, 0.37, 7.007], [9.762, 7.369, 9.242], [4.896, 7.964, 5.048], [0.142, 5.61, 7.409], [4.504, 1.344, 7.772], [7.898, 0.75, 11.894], [4.627, 3.759, 12.538], [0.369, 1.413, 7.711], [4.37, 0.25, 5.349], [5.574, 6.341, 10.625], [9.456, 5.36, 5.053], [1.641, 6.604, 12.118], [3.315, 7.041, 8.354], [2.369, 7.386, 13.363], [6.351, 0.284, 11.513], [8.207, 6.273, 7.2], [3.06, 4.377, 6.107], [7.349, 2.369, 6.796], [1.452, 1.348, 16.266], [9.917, 5.224, 23.896], [6.421, 8.03, 23.951], [6.913, 9.302, 18.61], [1.171, 9.182, 23.52], [9.919, 10.474, 23.897], [8.168, 3.931, 23.524], [6.917, 5.864, 15.662], [1.169, 7.712, 22.129], [1.168, 5.187, 21.938], [2.918, 5.224, 23.891], [8.268, 7.708, 18.847], [0.066, 9.108, 19.955], [2.919, 1.348, 22.421], [2.621, 4.249, 19.43], [8.171, 9.181, 23.524], [6.416, 2.781, 23.952], [6.418, 1.345, 22.426], [1.169, 3.932, 23.519], [8.167, 2.46, 22.138], [5.24, 9.2, 19.636], [2.92, 6.598, 22.421], [8.101, 2.165, 19.582], [4.678, 10.437, 21.939], [6.277, 6.324, 20.31], [2.92, 8.034, 23.947], [4.674, 5.188, 21.94], [4.67, 3.931, 23.522], [10.206, 1.521, 20.264], [1.15, 2.599, 18.119], [10.415, 7.547, 18.893], [8.17, 7.711, 22.135], [10.214, 1.47, 15.385], [4.508, 4.153, 15.971], [8.168, 5.184, 21.941], [0.907, 3.32, 20.02], [8.098, 5.56, 19.805], [3.158, 3.436, 17.582], [4.672, 7.712, 22.133], [9.917, 1.345, 22.424], [2.935, 9.751, 19.058], [6.026, 7.825, 17.43], [0.559, 10.388, 17.519], [6.309, 1.341, 20.257], [8.168, 10.435, 21.942], [4.515, 0.76, 19.298], [6.418, 5.222, 23.898], [9.974, 6.297, 20.312], [4.527, 5.743, 18.034], [3.404, 6.604, 20.288], [1.168, 10.437, 21.937], [7.953, 7.186, 16.788], [9.922, 8.033, 23.947], [3.796, 7.858, 18.811], [4.673, 9.182, 23.522], [1.167, 2.46, 22.13], [1.164, 0.126, 19.571], [8.181, 5.382, 17.807], [2.435, 10.405, 15.34], [7.977, 2.471, 17.548], [6.42, 6.595, 22.425], [4.67, 2.462, 22.132], [9.918, 6.596, 22.423], [6.42, 10.472, 23.9], [2.92, 10.474, 23.89], [3.394, 1.423, 17.349], [2.917, 2.784, 23.945], [2.039, 3.233, 15.685], [4.696, 4.932, 19.88], [2.698, 1.499, 20.271], [9.92, 2.783, 23.949], [4.786, 3.062, 18.676], [3.189, 6.277, 14.262], [3.304, 4.106, 14.176], [1.434, 8.55, 16.3], [9.584, 8.963, 12.793], [5.705, 0.252, 17.641], [7.904, 9.237, 16.472], [10.017, 7.371, 16.795], [1.796, 7.43, 18.233], [3.606, 8.281, 16.667], [4.509, 10.072, 15.957], [8.891, 0.571, 16.807], [9.489, 3.837, 19.774], [5.373, 8.449, 14.436], [9.944, 4.288, 15.974], [6.834, 3.944, 19.598], [6.488, 4.026, 17.296], [8.32, 0.233, 18.878], [4.889, 6.588, 15.897]]}, "structure_after_r2SCAN": {"cell_angstrom": [10.5, 10.5, 29.0], "elements": "Si Si Si O O O O O Si O O O O O O O O O Si O Si O O O Si O O O O O Si O Si O O Si Si O Si Si Si O O O Si O O O Si O O Si O Si Si O O O O O O O O Si O O O Si Si O Si Si Hf O O Hf Hf O Hf O O O O O O Hf O Hf O Hf Hf O O Hf Hf O O O O Hf O O Hf O O O O Hf Hf Hf O Hf O O O O O Hf O O O O O Hf O Hf Hf O Hf O O O Hf O Hf O O O O O Hf O O O O Sm Sm Rb O O O O O Sm Sm O O Rb O Sm O Sm", "tags": "101000110010010110110100101010110101100011110110011011010001100101011000122122212221121222221212122211121121112211112121112121221111222221211121111111111111111111", "positions_angstrom": [[4.952, 8.456, 12.679], [5.356, 6.507, 5.668], [5.471, 1.713, 9.03], [4.18, 5.397, 5.506], [1.628, 4.806, 5.435], [1.114, 8.47, 7.602], [4.62, 2.524, 10.156], [7.051, 5.628, 10.81], [8.049, 5.33, 5.879], [6.78, 2.412, 8.332], [10.456, 1.773, 12.178], [6.089, 2.103, 5.815], [2.906, 4.525, 7.731], [2.842, 1.883, 12.197], [0.042, 10.028, 5.803], [8.361, 3.324, 11.372], [5.265, 6.906, 12.151], [6.75, 5.894, 5.074], [3.063, 5.56, 8.996], [6.086, 9.297, 11.832], [1.043, 8.726, 6.009], [5.558, 7.649, 9.613], [2.514, 9.02, 5.45], [9.442, 9.755, 8.136], [0.4, 0.982, 9.319], [4.476, 9.098, 7.354], [3.35, 8.601, 12.331], [7.927, 3.803, 6.388], [1.042, 8.474, 13.813], [8.487, 1.21, 6.584], [8.477, 4.828, 10.772], [1.458, 1.954, 10.055], [0.017, 8.71, 8.759], [9.825, 5.54, 11.445], [3.513, 2.834, 5.794], [1.401, 2.336, 11.637], [9.03, 1.83, 11.361], [0.571, 7.324, 5.349], [4.574, 1.642, 6.167], [4.758, 7.742, 8.188], [4.368, 2.428, 11.789], [9.419, 1.421, 9.849], [6.108, 0.464, 9.862], [5.381, 1.258, 12.316], [0.358, 5.767, 5.788], [1.378, 3.947, 11.946], [0.698, 9.873, 9.747], [5.62, 6.753, 7.25], [9.351, 6.058, 8.314], [1.658, 5.48, 9.839], [8.924, 4.809, 9.222], [4.083, 9.208, 5.773], [4.368, 5.387, 10.014], [0.968, 5.392, 11.315], [9.804, 0.37, 7.007], [9.752, 7.37, 9.223], [4.896, 7.964, 5.048], [0.142, 5.61, 7.409], [4.504, 1.344, 7.772], [7.925, 0.741, 11.862], [4.612, 3.786, 12.55], [0.369, 1.413, 7.711], [4.37, 0.25, 5.349], [5.562, 6.345, 10.65], [9.456, 5.36, 5.053], [1.703, 6.475, 12.225], [3.315, 7.041, 8.354], [2.26, 7.716, 13.183], [6.385, 0.322, 11.46], [8.207, 6.273, 7.2], [3.06, 4.377, 6.107], [7.349, 2.369, 6.796], [1.548, 1.741, 16.154], [10.007, 5.762, 23.794], [6.51, 8.569, 23.849], [6.97, 9.915, 18.72], [1.26, 9.72, 23.418], [10.009, 11.012, 23.795], [8.257, 4.47, 23.423], [7.083, 6.522, 15.434], [1.259, 8.251, 22.028], [1.257, 5.726, 21.836], [3.007, 5.763, 23.789], [8.352, 8.411, 18.654], [0.128, 9.757, 19.85], [3.009, 1.887, 22.319], [2.603, 4.876, 19.132], [8.26, 9.72, 23.422], [6.505, 3.32, 23.85], [6.508, 1.884, 22.325], [1.258, 4.471, 23.418], [8.256, 2.999, 22.036], [5.198, 9.704, 19.526], [3.009, 7.137, 22.32], [8.253, 2.644, 19.396], [4.767, 10.976, 21.837], [6.4, 6.85, 20.209], [3.009, 8.573, 23.845], [4.764, 5.727, 21.838], [4.759, 4.47, 23.42], [10.246, 2.096, 20.191], [1.283, 2.862, 18.094], [10.444, 8.182, 18.82], [8.259, 8.25, 22.034], [10.361, 2.083, 15.26], [4.488, 4.778, 15.945], [8.258, 5.723, 21.839], [1.042, 3.875, 19.96], [8.197, 6.044, 19.693], [3.206, 3.842, 17.474], [4.761, 8.251, 22.031], [10.006, 1.884, 22.322], [2.955, 10.378, 18.973], [6.364, 8.869, 17.028], [0.607, 10.79, 17.301], [6.467, 1.732, 20.094], [8.258, 10.974, 21.84], [4.578, 1.298, 19.216], [6.508, 5.761, 23.797], [10.014, 6.893, 20.2], [4.791, 6.606, 18.061], [3.414, 7.092, 20.236], [1.257, 10.976, 21.836], [8.105, 7.877, 16.549], [10.012, 8.572, 23.846], [3.691, 8.417, 18.802], [4.762, 9.72, 23.42], [1.256, 2.999, 22.028], [1.191, 0.765, 19.398], [8.143, 6.036, 17.705], [2.557, 10.859, 15.186], [8.127, 2.992, 17.382], [6.51, 7.134, 22.323], [4.759, 3.001, 22.03], [10.008, 7.135, 22.321], [6.509, 11.01, 23.798], [3.01, 11.013, 23.788], [3.57, 1.878, 17.232], [3.006, 3.323, 23.844], [2.13, 3.67, 15.627], [4.768, 5.549, 19.78], [2.787, 2.133, 20.17], [10.009, 3.322, 23.847], [4.84, 3.697, 18.619], [3.076, 6.894, 14.365], [3.268, 4.662, 14.067], [1.503, 8.934, 16.032], [8.929, 8.417, 13.018], [5.924, 0.879, 17.61], [8.463, 9.549, 15.413], [10.166, 7.761, 16.755], [1.826, 7.99, 18.178], [3.713, 8.832, 16.704], [4.732, 10.564, 15.891], [8.917, 0.99, 16.42], [9.672, 4.398, 19.515], [5.195, 8.835, 14.202], [10.172, 4.806, 16.414], [7.007, 4.393, 19.496], [6.598, 4.551, 17.176], [8.504, 0.748, 18.631], [4.988, 7.151, 15.838]]}, "notes_on_the_results": {"known_limit": "Where our DFT code holds a lanthanide's 4f shell in the core, it uses pslibrary's PAW files with an added f projector. That projector was set by agreement with VASP, so a repeat in VASP isn't wholly independent. "}, "run_times": ["melt and quench of 2 cells with the learned potential PET-MAD, 64 runs (162 atoms): 2,104 to 6,999 s each on 4 vCPUs (AMD EPYC, Intel Xeon).", "r²SCAN relaxation in our DFT code, 127 runs (162 atoms): 196 to 1,359 s each on 16 vCPUs (AMD EPYC, Intel Xeon).", "HSE06 single point in our DFT code, 4 runs (162 atoms): 490 to 1,117 s each on 16 vCPUs (AMD EPYC, Intel Xeon)."]}